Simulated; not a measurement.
{"formula": "KNa2HgF8", "space_group": "P2/m", "property": "relaxed structure and formation energy", "method": {"name": "r²SCAN", "program": "dft", "known_error": "On oxides and halides in our tests, it missed measured formation enthalpies by 0.07 eV per atom and volumes by 1% on average. Its competing phases and elements may have used any of our builds. Put on one zero, their energies agreed within 0.13 meV per atom in nine of ten, but about one magnetic run in fifty ended in another state."}, "notes": ["The values with spin–orbit coupling rest on a further run, with no atom moved and the spins started along c. All the others leave it out.", "The hull is built from a list of measured and predicted phases of these elements, in the same method. Most of those were relaxed by a learned potential and then loosely by DFT, which in a few left the potential's cell as it was.", "A label such as F1 counts that element's sites, in the structure's order.", "The formation energy is relative to bcc K, bcc Na, solid Hg and F₂ molecules.", "Our list of phases has no other structure of this formula, so none was compared.", "Its gap is called direct or indirect in the zone of the magnetic cell, which is twice as large as the crystal's primitive cell and folds its bands.", "The gap of a halide in r²SCAN is typically 25 to 35% too narrow, by our tests.", "r²SCAN can choose the wrong magnetic order, or give one to a crystal that really has none."], "structure": {"cell": {"a": 4.683, "b": 7.745, "c": 5.165, "beta": 92.04}, "sites": [["K", "1a", 0, 0, 0], ["Na", "2l", 0.5, 0.2735, 0.5], ["Hg", "1b", 0, 0.5, 0], ["F", "2m", 0.4782, 0, 0.3104], ["F", "2n", 0.3638, 0.5, 0.2414], ["F", "4o", 0.1252, 0.2958, 0.7672]], "relaxed_in": "r²SCAN", "before_relaxation": {"source": "a calculated one from the Alexandria database", "space_group": "P2/m", "cell": {"a": 4.639, "b": 7.911, "c": 5.362, "beta": 92.93}, "sites": [["K", "1a", 0, 0, 0], ["Na", "2l", 0.5, 0.2734, 0.5], ["Hg", "1b", 0, 0.5, 0], ["F", "2m", 0.4807, 0, 0.3143], ["F", "2n", 0.3749, 0.5, 0.2411], ["F", "4o", 0.1172, 0.2933, 0.7674]]}}, "values": {"formation_energy_eV_per_atom": -1.945, "energy_above_hull_meV_per_atom": 26, "cohesive_energy_eV_per_atom": 2.82, "band_gap_eV": 1.3, "gap_is_direct": true, "least_direct_gap_eV": 1.3, "density_g_per_cm3": 3.88, "volume_Å3_per_atom": 15.6, "magnetic_order": "antiferromagnetic", "kind_of_order_is_decided_in_this_method": true, "net_moment_μB_per_formula_unit": 0.0, "formation_energy_with_spin_orbit_eV_per_atom": -1.955, "band_gap_with_spin_orbit_eV": 1.25, "dimensions_of_bonding": 3, "is_polar": false, "nearest_neighbours_Å": {"F–F": 1.96, "Hg–F": 2.08, "Na–F": 2.28, "K–F": 2.66}, "neighbours": {"K": "8 F (4 at 2.66, 2 at 2.71 and 2 at 2.97 Å)", "Na": "6 F (4 at 2.28 and 2 at 2.33 Å)", "Hg": "6 F at 2.08 Å [HgF₆ octahedron, angles 81 to 99°]", "F1": "1 F at 1.96 Å, 2 Na at 2.33 Å and 2 K at 2.71 and 2.97 Å", "F2": "1 Hg at 2.08 Å and 2 Na at 2.28 Å", "F3": "1 Hg at 2.08 Å, 1 Na at 2.28 Å and 1 K at 2.66 Å"}, "shortest_distances_of_other_pairs_Å": {"Na–Na": 3.51, "Na–Hg": 3.85, "K–Hg": 3.87}, "lowest_mixture_of_other_formulas": [{"formula": "K2HgF6", "space_group": "P-3m1", "share_of_atoms": 0.375, "formation_energy_eV_per_atom": -2.0, "structure_is_by_analogy": true}, {"formula": "NaF", "space_group": "Fm-3m", "share_of_atoms": 0.25, "formation_energy_eV_per_atom": -2.951, "structure_is_from": "the Materials Project"}, {"formula": "NaHgF4", "space_group": "I4/mcm", "share_of_atoms": 0.25, "formation_energy_eV_per_atom": -1.907, "structure_is_by_analogy": true}, {"formula": "F2", "space_group": "C2/c", "share_of_atoms": 0.125, "formation_energy_eV_per_atom": -0.048, "structure_is_from": "the Materials Project"}], "energy_above_that_mixture_meV_per_atom": 26}, "notes_on_the_results": {"notes": ["A learned potential took the first steps in at least one of the crystal's relaxations, and DFT finished the one that gave this structure. No distortion of lower symmetry was looked for, except any that an order of spins or orbitals brings, so the crystal may be unstable against one.", "Through its 6 F, Na shares edges with 2 Na, and corners with 4 Hg. Through its 6 F, Hg shares corners with 8 Na. That count leaves out K."]}, "run_times": {"relaxation_and_ground_state": ["The learned potential PET-MAD, first guess at the structure, which DFT may not use (12 atoms): 8 s on 4 vCPUs (Intel Xeon).", "r²SCAN single point, 10 runs (12 atoms): from 10 s (60 k-points, light settings) to 27 s (48 k-points, spin-polarised) on 4 vCPUs (Intel Xeon), summing to 2.5 min.", "r²SCAN single point, 12 runs (spin-polarised): from 4 s (24 atoms, 36 k-points, light settings) to 25 s (48 atoms, 56 k-points) on 16 vCPUs (Intel Xeon), summing to 2.3 min.", "r²SCAN relaxation, 2 runs (12 atoms, spin-polarised): 6 s (36 k-points, 5 steps) and 39 s (224 k-points, 13 steps) on 16 vCPUs (Intel Xeon).", "r²SCAN single point, 61 runs (spin-polarised): from 12 s (24 atoms, 16 k-points, light settings) to 6.4 min (48 atoms, 56 k-points) on 4 vCPUs (Intel Xeon), summing to 61 min.", "r²SCAN relaxation, 3 runs (24 atoms, spin-polarised): from 71 s (36 k-points, 4 steps) to 3.0 min (30 k-points, 7 steps) on 4 vCPUs (Intel Xeon), summing to 5.9 min.", "r²SCAN relaxation (24 atoms, 108 k-points, spin-polarised, 2 steps): 53 s on 16 vCPUs (Intel Xeon).", "r²SCAN single point with band energies, 3 runs (24 atoms, spin-polarised): from 69 s (20 k-points, bands at 14 k-points) to 7.3 min (108 k-points, bands at 72 k-points) on 4 vCPUs (Intel Xeon), summing to 11 min.", "r²SCAN+SOC single point with band energies (24 atoms, 20 k-points, bands at 14 k-points): 5.8 min on 4 vCPUs (Intel Xeon).", "Together these used 6.8 vCPU-hours."]}}